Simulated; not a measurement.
{"film": "amorphous In–Zn oxide (In:Zn = 1:5)", "defect": "an oxygen vacancy", "series": "Oxygen vacancies in amorphous In–Zn oxide (In:Zn = 1:5), from site to site", "method": "Plane-wave PAW DFT in our DFT code, at the one k-point (¼, ¼, ¼) and at the film's own fixed lattice. r²SCAN found the structures, with the middle of a smooth cutoff at 330 eV in the searches and then at 540 eV. HSE06, DD-PBE0 and HISS are single points at those structures, at 510 eV. DD-PBE0 has 1/ε∞ = 0.253 of exact exchange, by the film's calculated ε∞, and HISS is a double range-separated hybrid. An even number of electrons was relaxed without spin, and then tested for a lower magnetic state in r²SCAN, but in the hybrids only at saddles with a narrow gap. \"HSE06, relaxed\" is no single point, but has each structure converged again in HSE06. At each charge DFT relaxed starting structures about the site, and for a full shell that stayed there a learned potential proposed more. The lowest form at the site was taken, which needn't be the lowest in the cell. Where hops were searched, it then settled, step by step, into any lower minimum that it reaches with its electrons kept, either over less than 0.2 eV or, if that minimum is no hop away, by a way no higher than its lowest hop. Values are for the settled form unless they say otherwise. A vacancy lies at that O site of the perfect film which is left over when all O are matched to those by the least movement, so it can move while trapped electrons stay on some of the same metals. An ionised one often settles at another site, and its main level then includes that move. Annealing, which wasn't done, would let an ionised one find lower sites and the glass close up further about it, and so raise its levels. A formation energy has the Fermi level at the conduction edge, counts O from ½O₂ and H from ½H₂ at rest, and has Kumagai and Oba's correction for a charge's images. A level (q/q′) is the Fermi level at which those charges tie. Levels are counted from the same method's conduction edge in the perfect cell, with its atoms at rest, so a negative one is in the gap and a positive one in the band. That edge is at Γ, from a 2×2×2 mesh. Electrons that spread over more than a quarter of the atoms are the band's, and give no value. Atoms' shares and charges, lengths and harmonic wavenumbers are r²SCAN's. A free energy adds the ideal gas and three modes for each atom that comes or goes, and no other change in the film's vibrations or edges. To see whether the glass itself had relaxed, each full shell's form was undone, with any missing O put back in the best of up to 25 holes. A form one hop away wasn't, and may include such a gain. It's the end of one of the lowest few hops, and others may end lower. In, Ga and Zn count as bonded to O within 2.65, 2.35 and 2.5 Å, and to H within 2.45, 2.2 and 2.25. A bond to O is broken or made if it passes that by 0.15 Å on both sides. Coordinates are in Å from the O, the vacant site, the H or the middle of two H.", "film's_making": "The film is modelled by 6 cubic, periodic and stoichiometric cells of 150 atoms, with no surface and no hydrogen of their own. A learned potential cooled each from a melt, at 30 K/ps from 1,900 to 700 K, at no pressure. Most compositions were cooled more slowly, but those like this one then tend to crystallise. 2 more of this film's cells were dropped for beginning to crystallise. r²SCAN relaxed the cells to zero pressure, though a cube keeps a shear stress of about 1 GPa, and aged them: it put a vacancy (neutral, and +2) or a proton at each O, or a hydride beside each metal atom, relaxed, undid that and relaxed again, and kept any form that was over 0.04 eV lower with no O–O or metal–metal bond. A wider search can still find lower ones. A sputtered or ALD film isn't made so, and its structure may differ.", "known_errors": "At 34 sites r²SCAN's search was repeated with twice the effort and another seed. Of their 60 forms, 49 kept their energy within 0.05 eV. Seven came out lower, by up to 0.4 eV (about 30% of r²SCAN's gap), and four higher, by up to 0.75. Forms in five compositions were relaxed again in cells eight times as large, in r²SCAN at the lower cutoff and with no new search. Some bare vacancies then gave their electrons to the band, and fell by 0.4 to 1.5 eV (30% of r²SCAN's gap or more), so the small cell can hold forms that a film wouldn't. They were all three neutral ones whose filled level lay within 0.3 eV of the conduction edge, three of 13 from there to 0.7, and seven of nine at +1 within 0.6, but none of 13 deeper forms. With electrons kept at the defect, 39 levels moved by 0.05 eV (root mean square; 4% of that gap), and 81 formation energies by 0.06, but 20 others, in which more than five atoms move over 0.5 Å, by 0.18 (15%). At the same structures, 16 r²SCAN levels differed in VASP by 0.04 eV, and 40 formation energies by 0.07 (root mean squares; 3 and 5% of the gap). From each method's conduction edge, 29 levels lay on average 0.57 eV higher in r²SCAN than in the RPA with G₀W₀'s edge, and 0.40 higher in HSE06 (19 and 14% of G₀W₀'s gap). DD-PBE0's and HISS's differed from the RPA's by 2 and 5% of it (root mean squares), though their gaps are 17% wider. Where the ionised vacancy barely stays at its site, how far it settles depends on the search. ", "lab_check": "We found no measured thermodynamic level or formation energy of this defect in an amorphous film, so those and their trends with composition are unchecked. In crystalline ZnO, each method makes the vacancy deep, with no stable +1 charge, as is observed. Its filled level's depth there was 32% (1.0 eV) less than its absorption peak's energy in HSE06, which misses our bar of 0.8 eV, and 9 to 11% less in DD-PBE0 and HISS. With no bar set, 53 neutral vacancies' filled levels in amorphous InGaZnO₄ were compared with the mean optical depths of states in two sorts of transistor, which were put down to vacancies only by comparison with DFT. On average HSE06's were 17 and 31% too shallow, DD-PBE0's 36 and 13% too deep, and HISS's within 15%. HSE06's gap of amorphous InGaZnO₄ is 21% under measured ones, and DD-PBE0's and HISS's are 8 to 9% over.", "cell": {"atoms": "In12 Zn60 O78", "side_Å": 12.24, "film's_density_g/cm³": 5.92}, "site": "cell 2, site 101 (In3Zn2), an O that was chosen at random, apart from its cell's others", "that_O_in_the_perfect_film": {"its_metals_(and_how_many_O_each_has)": "Zn at 2.04 Å (4 O), In at 2.16 Å (6 O), In at 2.27 Å (6 O), In at 2.39 Å (6 O), Zn at 2.40 Å (5 O)", "Bader_charge_e": -1.31, "electron's_potential_energy_over_the_mean_at_O_eV": 0.32, "atoms_within_3.5_Å_xyz": "O 0.00 0.00 0.00; Zn 0.69 1.43 -1.28; In -0.20 -1.84 -1.12; In -2.14 0.07 0.75; In 0.66 -1.04 2.05; Zn 0.42 1.96 1.32; O -1.51 2.08 0.98; O 0.34 -2.75 0.75; O -2.24 -1.72 -0.51; O 1.86 2.35 -0.03; O -1.47 -0.87 2.56; O 0.91 0.85 2.91; O -2.86 0.84 -1.25; O 1.86 -1.94 -1.88; O 2.70 -1.28 1.50; O 1.43 0.82 -2.95"}, "cell's_gap_eV": {"r²SCAN": 0.86, "HSE06": 1.95, "DD-PBE0": 2.67, "HISS": 2.81, "HSE06, relaxed": 1.99}, "calculated_static_permittivity_in_the_correction": 12.1, "charges": [{"charge": "+2", "starting_structures": "29, of which 3 went to another place or bonding", "film's_change": {"furthest_move": "O by 1.37 Å", "move_over_0.5_Å": "1 O, 1 In and 1 Zn", "bonds_broken": "1 In–O and 1 Zn–O", "bonds_made": "2 In–O"}, "atoms_within_3.5_Å_xyz": "In -0.23 -2.12 -1.31; In -2.36 0.01 0.85; O -1.42 1.89 0.91; Zn 0.43 2.07 1.42; In 0.65 -1.18 2.20; Zn 0.92 1.92 -1.59; O 0.25 -2.64 0.71; O -2.15 -1.68 -0.46; O 1.79 -1.66 -1.60; O 1.73 2.41 -0.02; O 0.98 0.78 2.77; O -1.47 -0.85 2.58; O -2.90 0.81 -1.20; O 2.68 -1.29 1.57; O 1.37 0.85 -3.05", "formation_energy_eV": {"r²SCAN": 2.97, "HSE06": 3.16, "DD-PBE0": 3.8, "HISS": 4.05, "HSE06, relaxed": 3.18}, "of_which_the_images'_correction_in_r²SCAN_eV": 0.5, "a_lower_form_one_hop_away": {"hop": "the vacancy moves", "barrier_in_r²SCAN_eV": 0.37, "formation_energy_eV": {"r²SCAN": 2.1, "HSE06": 2.36, "DD-PBE0": 3.01, "HISS": 3.43, "HSE06, relaxed": 2.4}}}, {"charge": "+1", "starting_structures": "5, of which 5 gave electrons to the conduction band", "no_form": "r²SCAN found none here, and the hybrids weren't tried."}, {"charge": "0", "starting_structures": "78, of which 57 gave electrons to the conduction band and 8 went to another place or bonding", "trapped_electrons": {"of_the_highest_filled_level": "In with 4 O has 21% (and gains 0.75 e), Zn with 3 O has 13% (and gains 0.29 e)", "closest_of_those_metals": "In–Zn at 2.78 Å, against 3.39 in the perfect film"}, "film's_change": {"furthest_move": "In by 0.68 Å", "move_over_0.5_Å": "1 In, 1 O and 2 Zn", "bonds_broken": "2 In–O and 2 Zn–O", "bonds_made": "1 In–O and 3 Zn–O"}, "atoms_within_3.5_Å_xyz": "In -0.08 -1.17 -0.98; Zn 0.65 1.47 -1.47; Zn 0.46 1.90 1.18; O -1.52 1.87 0.83; In -2.36 -0.01 1.08; O 0.28 -2.49 0.72; In 0.70 -1.12 2.28; O -2.26 -1.46 -0.46; O 1.83 2.28 -0.19; O 0.92 0.86 2.82; O 1.87 -1.83 -1.79; O -1.44 -0.92 2.69; O 2.68 -1.24 1.52; Zn 2.37 -2.56 0.11; O -0.85 -1.37 -3.10", "trapped_electrons'_Kohn–Sham_level_eV": {"r²SCAN": -0.32, "HSE06": -0.87, "DD-PBE0": -1.53, "HISS": -1.3, "HSE06, relaxed": -0.95}, "formation_energy_eV": {"r²SCAN": 3.91, "HSE06": 3.57, "DD-PBE0": 3.6, "HISS": 3.91, "HSE06, relaxed": 3.57}}], "level_(+2/0)_from_the_conduction_edge_eV": {"r²SCAN": 0.47, "HSE06": 0.21, "DD-PBE0": -0.1, "HISS": -0.07, "HSE06, relaxed": 0.19}, "that_level_with_the_lower_forms_one_hop_away_eV": {"r²SCAN": 0.9, "HSE06": 0.6, "DD-PBE0": 0.29, "HISS": 0.24, "HSE06, relaxed": 0.58}, "stable_charge_at_the_conduction_edge,_before_any_hop": {"r²SCAN": "+2", "HSE06": "+2", "DD-PBE0": "0", "HISS": "0", "HSE06, relaxed": "+2"}, "those_methods_agree_on_it": false, "notes": ["At charge 0, r²SCAN's search found a way under 0.2 eV high on which it gives electrons to the conduction band.", "At charge 0, the first starts gave no form, so further ones moved metals or an O by 1 to 3 Å, and how fast this one arises is unknown.", "At charge 0, a start in which the vacancy went to another site lay 0.7 eV lower in the search.", "In DD-PBE0 and HISS, the other charge is the stable one after that hop."], "note_on_the_runs": "A run of rough relaxations has up to four, with the time of all and the steps of the longest.", "run_times": ["rough r²SCAN relaxations of a search, in our DFT code, 44 runs (149 to 150 atoms): 60 to 1,469 s each on 4 vCPUs (AMD EPYC, AMD EPYC 9755, Intel Xeon).", "relaxations with a learned potential, and not DFT, 2 runs (149 atoms): 3 to 7 s each on one shared H100.", "r²SCAN relaxation and single point, in our DFT code, 4 runs (149 to 150 atoms): 160 to 371 s each on 8 vCPUs (AMD EPYC, AMD EPYC 9755, Intel Xeon).", "single points in HSE06, DD-PBE0, HISS, with the search for lower states, in our DFT code, 3 runs (149 to 150 atoms): 36 to 47 s each on one H100.", "HSE06 relaxation and single point, in our DFT code, 3 runs (149 to 150 atoms): 20 to 29 s each on one H100.", "the molecule O₂ in each method, in our DFT code (2 atoms): 44 s on one H200.", "r²SCAN force constants by finite differences, in our DFT code (150 atoms): 231 s on 8 vCPUs (Intel Xeon).", "single points in r²SCAN, HSE06, DD-PBE0, HISS, with the search for lower states, in our DFT code (150 atoms): 101 s on one H100.", "single points in HSE06, with the search for lower states, in our DFT code (150 atoms): 36 s on one H100."]}